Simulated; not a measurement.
{"formula": "Tl2CeP2S7", "space_group": "P2_1/c", "property": "surface energy and band edges", "of": {"face": "(0 0 1)", "termination": "TlS, with P at 0.71 Å beneath it as cut"}, "method": {"name": "r²SCAN+rVV10 on a slab", "program": "dft", "known_error": "Magnets with a gap are untested, and on ten faces of other crystals ionisation energies were on average 0.8 eV too low in r²SCAN and 0.4 eV off in HSE06, and up to 1.7 and 1.1 too low."}, "notes": ["The slab was started in the crystal's magnetic order, and no other was tried at the face.", "Its f electrons can settle in other orbitals than the crystal's, which isn't checked directly. In our tests that moved a metal's surface energy by about 0.1 J/m², and made an oxide's far too high.", "The band edges are the crystal's own, and leave out the face's states in the gap.", "The moments are sizes, for each element's outermost atoms, however deep those lie. Each is within a sphere whose radius is about 0.4 of its atom's shortest bond, so a change in that bond at the face changes the value by that alone.", "The cut breaks 9.7 Tl–S (3.26 to 3.50 Å), 3.2 Ce–S (3.19 Å) and 1.6 P–P (2.20 Å) bonds per nm², besides 3.2 Tl–S (3.76 Å) contacts, for the two new faces together.", "The slab's atoms weren't shaken in DFT, so any distortion that orders the orbitals at the face may have been missed. In our tests with a U on six faces whose ions have a choice of orbitals, shaking lowered two surface energies, by 12 and 23%.", "The slab is bare and stoichiometric. A learned potential (PET-OMat) chose its cut and starting positions, from which r²SCAN+rVV10 relaxed it, with its middle held. A reconstruction may have been missed.", "The remaining notes are on the crystal's structure and ground state.", "r²SCAN leaves the 4f electron of trivalent Ce at the Fermi level, which can make an insulator a metal. A partly filled 4f shell has several states in r²SCAN, and a calculation can end in one that is up to 0.1 eV per atom above the lowest.", "r²SCAN+rVV10 can choose the wrong magnetic order, or give one to a crystal that really has none."], "caution": "Some of these results are doubtful; see the notes after them.", "values": {"surface_energy_J_per_m2": 0.56, "ionisation_energy_eV": 4.89, "electron_affinity_eV": 3.95, "gap_at_face_eV": 0.71, "empty_surface_states_below_conduction_bottom_eV": 0.22, "tensile_surface_stress_averaged_over_directions_N_per_m": 0.4, "outer_atoms_move_out_from_slab_middle_A": {"S": -0.1, "Tl": -0.64}, "moment_within_spheres_of_topmost_atoms_μB": {"Ce": 0.97}, "their_moment_within_spheres_in_the_crystal_μB": {"Ce": 0.99}}, "structure": {"cell": {"a": 9.219, "b": 6.714, "c": 20.46, "beta": 107.95}, "sites": [["Tl", "4e", 0.1782, 0.0152, 0.3145], ["Tl", "4e", 0.2465, 0.5153, 0.4907], ["Ce", "4e", 0.3373, 0.0277, 0.6514], ["P", "4e", 0.034, 0.0074, 0.453], ["P", "4e", 0.4312, 0.5121, 0.334], ["S", "4e", 0.0494, 0.2445, 0.6005], ["S", "4e", 0.0734, 0.7484, 0.0997], ["S", "4e", 0.2178, 0.0003, 0.7661], ["S", "4e", 0.2622, 0.0229, 0.4885], ["S", "4e", 0.4111, 0.0577, 0.2175], ["S", "4e", 0.4486, 0.7458, 0.3994], ["S", "4e", 0.4758, 0.2376, 0.8935]], "relaxed_in": "r²SCAN+rVV10", "starting_structure": "a measured one from the Crystallography Open Database", "slab": {"atoms": 96, "thickness_A": 38.9, "surface_cell": {"a": 6.71, "b": 9.22, "gamma": 90.0}}}, "ground_state": {"method": "r²SCAN+rVV10", "program": "dft", "energy_above_hull_meV_per_atom": 0, "magnetic_order": "ferromagnetic", "kind_of_order_is_decided_in_this_method": false}, "notes_on_the_results": {"notes": ["Those differ slightly, which adds to the error of any difference between the runs, and can by itself fail a check.", "A calculation of the band edges in HSE06 failed.", "The values leave out spin–orbit coupling, which takes the crystal's gap from 0.93 to 0.88 eV, and can move both band edges.", "Another cut of this face gives 0.51 J/m².", "The remaining notes are on the crystal's structure and ground state.", "Learned potentials relaxed some other structures of this formula and put them higher, and DFT didn't calculate them, so one may still be lower.", "The magnetic order is undecided, since the runs disagree on how the lowest states rank.", "Beside the open 4f shell of trivalent Ce, the gap in r²SCAN+rVV10 usually opens at the 4f levels, and one of this size was typically a third of HSE06's in our tests."]}, "run_times": {"this_property": ["The learned potential PET-OMat, first guess at the structure, which DFT may not use (48 atoms): 12 s on 4 vCPUs (Intel Xeon).", "The learned potential PET-OMat, screening and relaxations of candidate slabs, 4 runs: from 2.5 min (at most 96 atoms, 1 face) to 7.3 min (at most 96 atoms, 11 faces) on 16 vCPUs, summing to 19 min.", "r²SCAN+rVV10 relaxation in a fixed cell, with its SCF unconverged, 2 runs (96 atoms, spin-polarised, cell with vacuum): 67 min (12 k-points) and 79 min (4 k-points) on 16 vCPUs.", "r²SCAN+rVV10 relaxation in a fixed cell, with its SCF unconverged, 2 runs (spin-polarised, cell with vacuum): 32 min (96 atoms, 8 k-points) and 1.9 h (144 atoms, 4 k-points, 2 steps) on 32 vCPUs (Intel Xeon).", "r²SCAN+rVV10 relaxation in a fixed cell, 4 runs (spin-polarised, cell with vacuum): from 1.8 h (96 atoms, 12 k-points, 3 steps) to 5.1 h (144 atoms, 4 k-points, 3 steps) on 32 vCPUs, summing to 13 h.", "r²SCAN+rVV10 relaxation in a fixed cell (48 atoms, 12 k-points, spin-polarised, cell with vacuum, 14 steps): 71 min on 16 vCPUs (AMD EPYC).", "r²SCAN+rVV10 single point, with its SCF unconverged, 5 runs (spin-polarised, cell with vacuum): from 34 min (96 atoms, 10 k-points) to 4.2 h (144 atoms, 10 k-points) on 32 vCPUs (Intel Xeon), summing to 9.1 h.", "r²SCAN+rVV10 single point, with its SCF unconverged, 4 runs (48 atoms, spin-polarised): from 7.7 min (40 k-points) to 26 min (20 k-points, cell with vacuum) on 16 vCPUs, summing to 66 min.", "r²SCAN+rVV10 single point, 7 runs (spin-polarised): from 12 min (48 atoms, 40 k-points) to 2.8 h (96 atoms, 20 k-points, cell with vacuum) on 32 vCPUs, summing to 7.5 h.", "r²SCAN+rVV10 single point (48 atoms, 6 k-points, spin-polarised, cell with vacuum): 23 min on 16 vCPUs (Intel Xeon).", "r²SCAN+rVV10 single point, out of memory, 2 runs (spin-polarised, cell with vacuum): 3 s (96 atoms, 20 k-points) and 4 s (144 atoms, 10 k-points) on 32 vCPUs (Intel Xeon).", "r²SCAN+rVV10 relaxation in a fixed cell, 2 runs (12 k-points, spin-polarised, cell with vacuum): 4.6 min (96 atoms, 5 steps) and 6.3 min (48 atoms, 16 steps) on 16 vCPUs (AMD EPYC).", "r²SCAN+rVV10 single point, 3 runs (spin-polarised, cell with vacuum): from 51 s (48 atoms, 6 k-points) to 4.9 min (96 atoms, 20 k-points) on 16 vCPUs (AMD EPYC), summing to 8.8 min.", "r²SCAN+rVV10 single point with band energies (96 atoms, 20 k-points, bands at 17 k-points, spin-polarised, cell with vacuum): 7.0 min on 16 vCPUs (AMD EPYC).", "HSE06 single point with band energies (48 atoms, 4 k-points, bands at 1 k-point, spin-polarised): 1.8 h on 32 vCPUs (Intel Xeon).", "r²SCAN+rVV10 single point with band energies, 2 runs (48 atoms, bands at 1 k-point, spin-polarised): 7.7 min (18 k-points) and 12 min (9 k-points) on 16 vCPUs.", "r²SCAN+rVV10 single point with band energies (96 atoms, 20 k-points, bands at 14 k-points, spin-polarised, cell with vacuum): 2.4 h on 32 vCPUs (Intel Xeon).", "HSE06 single point, with its SCF unconverged, 4 runs (48 atoms, 6 k-points, spin-polarised, cell with vacuum): 13 to 35 min each on 16 vCPUs (Intel Xeon), summing to 78 min.", "r²SCAN+rVV10 single point with band energies, with its SCF unconverged (96 atoms, 20 k-points, bands at 14 k-points, spin-polarised, cell with vacuum): 2.2 h on 32 vCPUs (Intel Xeon).", "r²SCAN+rVV10 single point with band energies, out of memory (96 atoms, 20 k-points, bands at 14 k-points, spin-polarised, cell with vacuum): 7 s on 32 vCPUs (Intel Xeon).", "Together these used 1350 vCPU-hours.", "These runs were for 4 cuts of its faces together."]}}